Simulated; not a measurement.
{"formula": "Sc2AuSi", "space_group": "Amm2", "property": "plasma frequency and Fermi velocity", "method": {"name": "r²SCAN", "program": "The DFT code and BoltzTraP2 26.3.1", "known_error": "In our tests on 28 metals, its plasma frequencies missed the measured ones by 13% in the median and were mostly too high, most of all in the magnets Fe and FeSn, at 1.7 and 2.6 times the measured."}, "notes": ["BoltzTraP2 interpolated the bands from 428 irreducible k-points. The sums over the Fermi surface are at 300 K, without spin–orbit coupling. The plasma frequency is Drude's, unscreened. All electrons are taken to have one mean free path λ, which isn't calculated. Correlations that make electrons heavier are left out."], "values": {"plasma_frequency_eV": 2.93, "rms_fermi_velocity_1e5_m_per_s": 4.55, "resistivity_times_mean_free_path_1e-16_ohm_m2": 27.2, "lowest_plasma_frequency_eV": 2.01, "highest_plasma_frequency_eV": 4.17, "resistivity_times_mean_free_path_along_best_axis_1e-16_ohm_m2": 14.7, "resistivity_times_mean_free_path_along_worst_axis_1e-16_ohm_m2": 49.8}, "structure": {"cell": {"a": 4.029, "b": 3.818, "c": 10.185}, "sites": [["Sc", "2a", 0, 0, 0], ["Sc", "2b", 0.5, 0, 0.2834], ["Au", "2a", 0, 0, 0.7234], ["Si", "2b", 0.5, 0, 0.559]], "relaxed_in": "r²SCAN", "starting_structure": "a calculated one from the Alexandria database"}, "ground_state": {"method": "r²SCAN", "program": "dft", "energy_above_hull_meV_per_atom": 28, "magnetic_order": "none"}, "notes_on_the_results": {"notes": ["The plasma frequency is 4.17 eV along b, 2.07 along c and 2.01 along a, with a root mean square of 2.93. On their own k-mesh, these sums have 0.31 states per eV and atom at the Fermi level.", "The resistivity times λ is 14.7 × 10⁻¹⁶ Ω m² along b, 45.4 along c and 49.8 along a, with a harmonic mean of 27.2."]}, "run_times": {"this_property": ["r²SCAN single point with band energies, 3 runs (4 atoms, 560 k-points): from 16 s (bands at 168 k-points) to 21 s (bands at 428 k-points) on 4 vCPUs (AMD EPYC), summing to 56 s.", "BoltzTraP2, band interpolation and Boltzmann transport, 2 runs (4 atoms, 5 bands): 4 s (168 irreducible k-points) and 5 s (428 irreducible k-points) on 4 vCPUs (AMD EPYC).", "Together these used 4.3 vCPU-minutes."]}}